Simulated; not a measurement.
{"formula": "Cs3Pb2I2Cl5", "space_group": "I4/mmm", "property": "Bader charges", "method": {"name": "r²SCAN+rVV10, with Bader's analysis of the density", "program": "our DFT code", "known_error": "In our tests on over 100 crystals, our DFT code's and VASP's mean charges of an element differed by 0.01 e in the median, and by about 0.3 e at most, in perchlorates, where our DFT code's match a calculation with all the electrons."}, "notes": ["A Bader charge is not an oxidation state: in a salt it's usually smaller, and in an alloy it also counts how the atoms share the space.", "Our own script averages the atoms' charges, and gives any maximum of the density on a bond between two like atoms of a non-metal or metalloid to those atoms.", "The values leave out spin–orbit coupling.", "The remaining notes are on the crystal's structure and ground state.", "Without spin–orbit coupling, the gap in r²SCAN+rVV10 of a halide of Tl or Pb is typically about 10% too narrow.", "With spin–orbit coupling a gap in r²SCAN+rVV10 is usually too narrow, so it needn't be nearer the real one than the gap without."], "structure": {"cell": {"a": 5.627, "c": 29.849}, "sites": [["Cs", "2a", 0, 0, 0], ["Cs", "4e", 0, 0, 0.1709], ["Pb", "4e", 0, 0, 0.4052], ["I", "4e", 0, 0, 0.2987], ["Cl", "2b", 0, 0, 0.5], ["Cl", "8g", 0, 0.5, 0.0888]], "relaxed_in": "r²SCAN+rVV10", "starting_structure": "a calculated one from the Alexandria database"}, "values": {"mean_charges_e": {"Cs": 0.87, "Pb": 1.25, "I": -0.7, "Cl": -0.74}, "mean_basin_volumes_Å3": {"Cs": 41.5, "Pb": 23.2, "I": 60.9, "Cl": 34.5}}, "ground_state": {"method": "r²SCAN+rVV10", "program": "our DFT code", "energy_above_hull_meV_per_atom": 7, "magnetic_order": "none"}, "run_times": {"this_property": ["Our DFT code, r²SCAN+rVV10 single point with Bader charges (12 atoms, 100 k-points): 49 s on 4 vCPUs (Intel Xeon)."]}}